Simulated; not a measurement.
{"formula": "La2CoRu3Ga4", "space_group": "P-4m2", "property": "magnetic moments under pressure", "method": {"name": "r²SCAN, from cells of slightly less and more volume with the shape and atoms relaxed, at 0 K", "program": "dft", "known_error": "In our tests of r²SCAN on three strongly magnetic metals, the net moment's fall with pressure was within 12% of the measured one in two of them, but three times too small in YFe₂, and in 29 crystals whose d ln m/d ln V was 1 or more, another meta-GGA found no magnetic order in half, and typically differed by a factor of two in the rest."}, "notes": ["The remaining notes are on the crystal's structure and ground state.", "r²SCAN puts the magnetic metals Cr, Fe and Co too low in energy beside many of their compounds, so one that has been made can seem unstable, most of all where that element is among its competing phases.", "r²SCAN can give a metal moments that are too large, or that the real one lacks, and can choose the wrong order."], "values": {"log_moment_slope_with_log_volume": 6.58, "hydrostatic_bulk_modulus_GPa": 96.0}, "structure": {"cell": {"a": 4.408, "c": 9.538}, "sites": [["La", "2g", 0, 0.5, 0.257], ["Co", "1a", 0, 0, 0], ["Ru", "1b", 0.5, 0.5, 0], ["Ru", "1c", 0.5, 0.5, 0.5], ["Ru", "1d", 0, 0, 0.5], ["Ga", "2g", 0, 0.5, 0.6164], ["Ga", "2g", 0, 0.5, 0.8909]], "relaxed_in": "r²SCAN", "starting_structure": "a calculated one, made by putting other elements into a structure from the Materials Project or the Crystallography Open Database and relaxing it with the learned potential PET-OMat"}, "ground_state": {"method": "r²SCAN", "program": "dft", "energy_above_hull_meV_per_atom": 70, "magnetic_order": "antiferromagnetic"}, "notes_on_the_results": {"notes": ["With 2% less and more volume (steps of 0.02 in ln V), and the shape and atoms relaxed, in the same magnetic order, the pressure changes by +2.06 and −1.78 GPa, which is a bulk modulus of 96.0 GPa. Each 1% of volume changes a by 0.33% and c by 0.35%.", "The integral of the spin density's size, which is 0.17 μB per atom, changes by −14.29% when squeezed and by +12.03% when stretched, so d ln m/d ln V is 6.58."]}, "run_times": {"this_property": ["r²SCAN relaxation in a fixed cell, 8 runs (20 atoms, 270 k-points, spin-polarised): from 4.5 min (3 steps) to 8.2 min (5 steps) on 16 vCPUs (Intel Xeon), summing to 48 min."]}}